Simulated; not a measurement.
{"formula": "Eu(SO4)Cl", "space_group": "P2_1/c", "property": "band gap", "method": {"name": "HSE06, without phonons or spin–orbit coupling", "program": "dft", "known_error": "We have no test on trivalent europium, whose empty 4f level may set the gap, and in our tests on three chalcogenides of divalent europium, whose gaps start from 4f levels, HSE06 was 1 to 1.5 eV narrower than the measured gap."}, "notes": ["HSE06 with spin–orbit coupling isn't set up here for magnets.", "Spin–orbit coupling, which is left out, splits a partly filled f shell, and may change this gap markedly.", "Coordinates of k are in the reciprocal axes of the conventional cell.", "The remaining notes are on the crystal's structure and ground state.", "r²SCAN can make the volume of a compound of divalent Eu 5% too small. It also binds trivalent Eu too weakly, by about 0.6 eV for each Eu atom beyond its usual error, in our test against measurement.", "r²SCAN can choose the wrong magnetic order in a metal."], "caution": "The crystal's structure or ground state is in some doubt; see the notes after the results.", "values": {"band_gap_eV": 1.36, "gap_type": "direct", "valence_top_at": "zone-boundary point k = (0.5, 0, 0)", "conduction_bottom_at": "zone-boundary point k = (0.5, 0, 0)", "least_direct_gap_eV": 1.36, "band_gap_with_spin_orbit_eV": null}, "structure": {"cell": {"a": 9.58, "b": 6.632, "c": 6.891, "beta": 105.27}, "sites": [["Eu", "4e", 0.2388, 0.096, 0.171], ["S", "4e", 0.3552, 0.559, 0.206], ["Cl", "4e", 0.0259, 0.1371, 0.8026], ["O", "4e", 0.2797, 0.7518, 0.1923], ["O", "4e", 0.2807, 0.071, 0.53], ["O", "4e", 0.3426, 0.0575, 0.8835], ["O", "4e", 0.4944, 0.0887, 0.2952]], "relaxed_in": "r²SCAN", "starting_structure": "a guess, made by putting other elements into another crystal's structure, and relaxing or resizing it with learned potentials"}, "ground_state": {"method": "r²SCAN", "program": "dft", "energy_above_hull_meV_per_atom": 0, "band_gap_eV": 0.0, "magnetic_order": "ferromagnetic", "kind_of_order_is_decided_in_this_method": false}, "notes_on_the_results": {"notes": ["Both edges belong to the majority spin.", "The conduction bands are as low at Γ, to within 0.01 eV.", "The structure was relaxed as a metal's, since r²SCAN leaves it no gap.", "The remaining notes are on the crystal's structure and ground state.", "Its Eu has a moment of about 6 μB, which marks it as trivalent, or nearly so. The real trivalent ion has no moment in its ground state, since its orbital moment, which is left out here, cancels its spin. r²SCAN also puts its one empty majority-spin 4f level at or just above the Fermi level, which closes any real gap or makes it far too narrow.", "The magnetic order is undecided, since the lowest states are too close to rank with confidence.", "The ground state's Fermi level lies about 0.3 eV below a gap of about 4.0 eV, with 4 holes between them for every 28 atoms. r²SCAN puts europium's filled 4f states too high, which often closes a gap, and then makes its magnetic order unreliable. In that functional the crystal's electrons nearly fill whole bands, so the real one may well be a semiconductor."]}, "run_times": {"this_property": ["HSE06 single point with band energies (28 atoms, 36 k-points, bands at 9 k-points, spin-polarised): 2.1 min on 32 vCPUs (Intel Xeon)."]}}